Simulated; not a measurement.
{"formula": "KPt2Se3", "space_group": "R-3m", "property": "electric field gradients and quadrupole couplings", "method": {"name": "r²SCAN+rVV10", "program": "dft", "known_error": "In our tests on 74 crystals, 83 quadrupole couplings of various elements lay typically 10% from the measured ones, and within 25% four times in five, though small ones can be far off."}, "notes": ["The gradients are for atoms at rest. Vzz is the tensor's principal value of largest size. A coupling is the size of eQVzz/h, for the isotope's tabulated quadrupole moment Q (Stone, IAEA, INDC(NDS)-0833, 2021). A site's number counts its element's sites in the structure's order.", "Spin–orbit coupling is left out, which can move the gradients at and beside Pt. In our tests it moved some heavy elements' by next to nothing, and Bi's in Bi₂Se₃ by over half.", "The remaining notes are on the crystal's structure and ground state.", "With spin–orbit coupling a gap in r²SCAN+rVV10 is usually too narrow, so it needn't be nearer the real one than the gap without."], "caution": "Some of these results are doubtful; see the notes after them.", "values": {"sites": {"K": {"Vzz_1e21_V_per_m2": -1.66, "asymmetry": 0.0, "Vzz_axis": "along c", "isotope": "39K", "quadrupole_coupling_size_MHz": 2.42, "highest_NQR_line_MHz": 1.21}, "Pt1": {"Vzz_1e21_V_per_m2": null}, "Pt2": {"Vzz_1e21_V_per_m2": null}, "Se": {"Vzz_1e21_V_per_m2": -11.1, "asymmetry": 0.31}}}, "structure": {"cell": {"a": 7.38, "c": 18.988}, "sites": [["K", "6c", 0, 0, 0.2008], ["Pt", "3a", 0, 0, 0], ["Pt", "9e", 0.5, 0, 0], ["Se", "18h", 0.1626, 0.8374, 0.6003]], "relaxed_in": "r²SCAN+rVV10", "starting_structure": "a calculated one from the Materials Project"}, "ground_state": {"method": "r²SCAN+rVV10", "program": "dft", "energy_above_hull_meV_per_atom": 0, "magnetic_order": "none"}, "notes_on_the_results": {"notes": ["In 10²¹ V/m², Vzz comes out as +9.13 (asymmetry 0.00) at Pt1 and +15.1 (asymmetry 0.44) at Pt2. That isn't given as a value, since it's what is left of large parts that cancel, on which our codes have disagreed.", "The remaining notes are on the crystal's structure and ground state.", "At its size, the gap in r²SCAN+rVV10 is typically 20 to 40% too narrow, by our tests, and can be under half the real one."]}, "run_times": {"this_property": ["r²SCAN+rVV10 single point with electric field gradients (12 atoms, 5×5×5 k-mesh): 23 s on 4 vCPUs (AMD EPYC)."]}}